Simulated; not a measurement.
{"formula": "BaSrSn2", "space_group": "Amm2", "property": "relaxed structure and formation energy", "method": {"name": "r²SCAN", "program": "dft", "known_error": "On alloys and other crystals with few anions or none in our tests, it missed measured formation enthalpies by 0.05 eV per atom and volumes by 1.5% on average. Its competing phases and elements may have used any of our builds. Put on one zero, their energies agreed within 0.13 meV per atom in nine of ten, but about one magnetic run in fifty ended in another state."}, "notes": ["A learned potential took the relaxation's first steps, and DFT finished it. No distortion of lower symmetry was looked for, except any that an order of spins or orbitals brings, so the crystal may be unstable against one.", "The values with spin–orbit coupling rest on a further run, with no atom moved. All the others leave it out.", "The hull is built from a list of measured and predicted phases of these elements, in the same method. Most of those were relaxed by a learned potential and then loosely by DFT, which in a few left the potential's cell as it was.", "The states at the Fermi level are averaged over about 0.1 eV.", "A label such as Sn1 counts that element's sites, in the structure's order.", "The formation energy is relative to bcc Ba, fcc Sr (ferromagnetic in r²SCAN, unlike the real metal; the moments lower that metal by about 8 meV per Sr atom) and grey Sn.", "Our list of phases has no other structure of this formula, so none was compared.", "r²SCAN puts grey tin, the reference for Sn, about 0.1 eV per atom too far below white tin, the metal (against the real difference in Mehl et al., arXiv:2010.07168). So a metal's formation energy can be about 0.1 eV too high for each Sn atom, as our fit to measured intermetallics also finds, with a wide scatter. That changes its energy above the hull only where elemental Sn is a competing phase."], "structure": {"cell": {"a": 4.625, "b": 5.223, "c": 12.425}, "sites": [["Ba", "2a", 0, 0, 0], ["Sr", "2b", 0.5, 0, 0.269], ["Sn", "2a", 0, 0, 0.7147], ["Sn", "2b", 0.5, 0, 0.5645]], "relaxed_in": "r²SCAN", "before_relaxation": {"source": "a calculated one from the Open Quantum Materials Database", "space_group": "Amm2", "cell": {"a": 4.641, "b": 5.204, "c": 12.505}, "sites": [["Ba", "2a", 0, 0, 0], ["Sr", "2b", 0.5, 0, 0.2695], ["Sn", "2a", 0, 0, 0.7157], ["Sn", "2b", 0.5, 0, 0.5635]]}}, "values": {"formation_energy_eV_per_atom": -0.812, "energy_above_hull_meV_per_atom": 9, "cohesive_energy_eV_per_atom": 3.4, "band_gap_eV": 0.0, "states_at_fermi_level_per_eV_per_atom": 0.3, "unenhanced_sommerfeld_coefficient_mJ_per_K2_per_mol_of_atoms": 0.7, "density_g_per_cm3": 5.12, "volume_Å3_per_atom": 37.52, "magnetic_order": "none", "formation_energy_with_spin_orbit_eV_per_atom": -0.814, "band_gap_with_spin_orbit_eV": 0.0, "states_at_fermi_level_with_spin_orbit_per_eV_per_atom": 0.3, "dimensions_of_bonding": 3, "is_polar": true, "nearest_neighbours_Å": {"Sn–Sn": 2.97, "Ba–Sn": 3.55, "Sr–Sn": 3.55}, "neighbours": {"Ba": "7 Sn (1 at 3.55, 4 at 3.58 and 2 at 3.73 Å) and 6 Sr (2 at 4.06 and 4 at 4.52 Å)", "Sr": "7 Sn (4 at 3.55, 2 at 3.64 and 1 at 3.67 Å) and 6 Ba (2 at 4.06 and 4 at 4.52 Å)", "Sn1": "2 Sn at 2.97 Å (102° apart), 3 Ba (1 at 3.55 and 2 at 3.73 Å) and 4 Sr at 3.55 Å", "Sn2": "2 Sn at 2.97 Å (102° apart), 4 Ba at 3.58 Å and 3 Sr (2 at 3.64 and 1 at 3.67 Å)"}, "lowest_mixture_of_other_formulas": [{"formula": "BaSn", "space_group": "Cmcm", "share_of_atoms": 0.5, "formation_energy_eV_per_atom": -0.846, "structure_is_from": "the Materials Project"}, {"formula": "SrSn", "space_group": "Cmcm", "share_of_atoms": 0.5, "formation_energy_eV_per_atom": -0.795, "structure_is_from": "the Materials Project"}], "energy_above_that_mixture_meV_per_atom": 9}, "notes_on_the_results": {"notes": ["The relaxed crystal is itself among the listed phases, one from OQMD.", "No moments survive from a start with parallel spins.", "Its electrons could fill whole bands, but these overlap the next by at least 0.71 eV."]}, "run_times": {"relaxation_and_ground_state": ["The learned potential PET-MAD, first guess at the structure, which DFT may not use (4 atoms): 9 s on 4 vCPUs (Intel Xeon).", "r²SCAN single point, 3 runs (4 atoms): from 8 s (216 k-points, light settings) to 17 s (216 k-points, spin-polarised, light settings) on 4 vCPUs (AMD EPYC), summing to 35 s.", "r²SCAN relaxation (4 atoms, 256 k-points, 6 steps): 25 s on 4 vCPUs (AMD EPYC).", "r²SCAN relaxation (4 atoms, 1,408 k-points, 7 steps): 24 s on 16 vCPUs (AMD EPYC).", "r²SCAN single point with band energies, 3 runs (4 atoms, 336 k-points): from 13 s (bands at 10 k-points) to 21 s (bands at 250 k-points) on 4 vCPUs (AMD EPYC), summing to 48 s.", "r²SCAN single point with band energies (4 atoms, 336 k-points, bands at 833 k-points): 16 s on 16 vCPUs (AMD EPYC).", "r²SCAN single point with density of states (4 atoms, 1,404 k-points): 13 s on 16 vCPUs (AMD EPYC).", "r²SCAN+SOC single point with density of states (4 atoms, 1,404 k-points): 32 s on 16 vCPUs (AMD EPYC).", "Together these used 30 vCPU-minutes."]}}